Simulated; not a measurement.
{"formula": "BiTi4N2S", "space_group": "P-6m2", "property": "relaxed structure and formation energy", "method": {"name": "r²SCAN", "program": "our DFT code", "known_error": "On compounds other than oxides and halides in our tests, it missed measured formation enthalpies by 0.06 eV per atom and volumes by 1.6% on average. Its competing phases and elements may have used any of our builds. Put on one zero, their energies agreed within 0.13 meV per atom in nine of ten, but about one magnetic run in fifty ended in another state."}, "notes": ["A learned potential took the relaxation's first steps, and DFT finished it. No distortion of lower symmetry was looked for, except any that an order of spins or orbitals brings, so the crystal may be unstable against one.", "The values with spin–orbit coupling rest on a further run, with no atom moved. All the others leave it out. In our tests on six compounds, our DFT code and VASP differed by 0.01 eV per atom on average in the coupling's effect on the formation energy.", "The hull is built from a list of measured and predicted phases of these elements, in the same method. Most of those were relaxed by a learned potential and then loosely by DFT, which in a few left the potential's cell as it was.", "In our tests the cohesive energies of 22 transition metals missed by 0.4 eV per atom on average, and a compound carries its elements' errors in proportion.", "Without spin–orbit coupling, which lowers free atoms of Tl, Pb, Bi and Po, the cohesive energy is too high.", "The states at the Fermi level are averaged over about 0.1 eV.", "A label such as Ti1 counts that element's sites, in the structure's order.", "Our list of phases has no other structure of this formula, so none was compared."], "structure": {"cell": {"a": 3.251, "c": 12.013}, "sites": [["Bi", "1a", 0, 0, 0], ["Ti", "2g", 0, 0, 0.3585], ["Ti", "2h", "1/3", "2/3", 0.1919], ["N", "2i", "2/3", "1/3", 0.2726], ["S", "1d", "1/3", "2/3", 0.5]], "relaxed_in": "r²SCAN", "before_relaxation": {"source": "a calculated one from the Open Quantum Materials Database", "space_group": "P-6m2", "cell": {"a": 3.244, "c": 12.125}, "sites": [["Bi", "1a", 0, 0, 0], ["Ti", "2g", 0, 0, 0.3602], ["Ti", "2h", "1/3", "2/3", 0.1935], ["N", "2i", "2/3", "1/3", 0.2736], ["S", "1d", "1/3", "2/3", 0.5]]}}, "values": {"formation_energy_eV_per_atom": -1.362, "energy_above_hull_meV_per_atom": 107, "cohesive_energy_eV_per_atom": 5.56, "band_gap_eV": 0.0, "states_at_fermi_level_per_eV_per_atom": 0.46, "unenhanced_sommerfeld_coefficient_mJ_per_K2_per_mol_of_atoms": 1.09, "density_g_per_cm3": 6.96, "volume_Å3_per_atom": 13.74, "magnetic_order": "none", "formation_energy_with_spin_orbit_eV_per_atom": -1.351, "band_gap_with_spin_orbit_eV": 0.0, "states_at_fermi_level_with_spin_orbit_per_eV_per_atom": 0.48, "dimensions_of_bonding": 3, "is_polar": false, "nearest_neighbours_Å": {"Ti–N": 2.11, "Ti–S": 2.53, "Bi–Ti": 2.97}, "neighbours": {"Bi": "6 Ti at 2.97 Å and 6 Bi at 3.25 Å [anticuboctahedron]", "Ti1": "3 N at 2.14 Å, 3 S at 2.53 Å and 10 Ti (3 at 2.74, 6 at 3.25 and 1 at 3.40 Å) [TiN₃S₃ octahedron, angles 80 to 99°]", "Ti2": "3 N at 2.11 Å, 9 Ti (3 at 2.74 and 6 at 3.25 Å) and 3 Bi at 2.97 Å", "N": "6 Ti (3 at 2.11 and 3 at 2.14 Å)", "S": "6 Ti at 2.53 Å"}, "lowest_mixture_of_other_formulas": [{"formula": "Ti6N5", "space_group": "C2/m", "share_of_atoms": 0.55, "formation_energy_eV_per_atom": -1.854, "structure_is_from": "Alexandria"}, {"formula": "TiS", "space_group": "P-6m2", "share_of_atoms": 0.25, "formation_energy_eV_per_atom": -1.651, "structure_is_from": "the Materials Project"}, {"formula": "TiBi2", "space_group": "I4/mcm", "share_of_atoms": 0.139, "formation_energy_eV_per_atom": -0.164, "structure_is_by_analogy": true}, {"formula": "Ti8Bi9", "space_group": "P4/nmm", "share_of_atoms": 0.061, "formation_energy_eV_per_atom": -0.227, "structure_is_from": "the Materials Project"}], "energy_above_that_mixture_meV_per_atom": 107}, "notes_on_the_results": {"notes": ["Through its 3 N and 3 S, Ti1 shares a face with 1 Ti, edges with 9 Ti, and corners with 9 Ti (Ti–N/S–Ti 137 to 179°). Through its 3 N, Ti2 shares edges with 3 Ti, and corners with 9 Ti (Ti–N–Ti 101 to 179°). That count leaves out Bi.", "The formation energy is relative to rhombohedral Bi, ω-Ti (lower in r²SCAN than its usual form), N₂ molecules and orthorhombic S₈.", "No lower state came from starting with parallel or opposed spins."]}, "run_times": {"relaxation_and_ground_state": ["The learned potential PET-MAD, first guess at the structure, which DFT may not use (8 atoms): 10 s on 4 vCPUs (AMD EPYC).", "Our DFT code, r²SCAN single point, 11 runs: from 8 s (8 atoms, 363 k-points, light settings) to 28 s (16 atoms, 242 k-points, spin-polarised, light settings) on 4 vCPUs (AMD EPYC), summing to 2.2 min.", "Our DFT code, r²SCAN single point, 2 runs (16 atoms, spin-polarised, light settings): 15 s (216 k-points) and 22 s (288 k-points) on 16 vCPUs (AMD EPYC).", "Our DFT code, r²SCAN relaxation (8 atoms, 432 k-points, 5 steps): 12 s on 4 vCPUs (AMD EPYC).", "Our DFT code, r²SCAN relaxation (8 atoms, 900 k-points, 5 steps): 12 s on 16 vCPUs (AMD EPYC).", "Our DFT code, r²SCAN single point with band energies (8 atoms, 576 k-points, bands at 184 k-points): 19 s on 4 vCPUs (AMD EPYC).", "Our DFT code, r²SCAN single point with density of states (8 atoms, 243 k-points, 1,944-point k-mesh for the density of states): 14 s on 4 vCPUs (AMD EPYC).", "Our DFT code, r²SCAN+SOC single point with density of states (8 atoms, 243 k-points, 1,944-point k-mesh for the density of states): 15 s on 16 vCPUs (AMD EPYC).", "Together these used 29 vCPU-minutes."]}}